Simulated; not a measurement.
{"formula": "CaLa2Sn2", "space_group": "P4/mbm", "property": "Bader charges", "method": {"name": "r²SCAN, with Bader's analysis of the density", "program": "our DFT code", "known_error": "In our tests on over 100 crystals, our DFT code's and VASP's mean charges of an element differed by 0.01 e in the median, and by about 0.3 e at most, in perchlorates, where our DFT code's match a calculation with all the electrons."}, "notes": ["A Bader charge is not an oxidation state: in a salt it's usually smaller, and in an alloy it also counts how the atoms share the space.", "Our own script averages the atoms' charges, and gives any maximum of the density on a bond between two like atoms of a non-metal or metalloid to those atoms.", "Electrons between the atoms, as in an electride, count as an atom's unless the density has a maximum there.", "The values leave out spin–orbit coupling."], "structure": {"cell": {"a": 8.297, "c": 4.761}, "sites": [["Ca", "2a", 0, 0, 0], ["La", "4h", 0.1758, 0.6758, 0.5], ["Sn", "4g", 0.3769, 0.8769, 0]], "relaxed_in": "r²SCAN", "starting_structure": "a calculated one from the Alexandria database"}, "values": {"mean_charges_e": {"Ca": 1.26, "La": 1.19, "Sn": -1.68}, "mean_basin_volumes_Å3": {"Ca": 17.0, "La": 29.3, "Sn": 41.7}, "electrons_outside_the_atoms_per_formula_unit": 0.29}, "ground_state": {"method": "r²SCAN", "program": "our DFT code", "energy_above_hull_meV_per_atom": 1, "magnetic_order": "none"}, "notes_on_the_results": {"notes": ["The density has maxima away from the nuclei, whose 0.29 electrons per formula unit belong to no atom.", "The basins leave out 3% of the cell, where the density is under 0.001 electrons per bohr³ or belongs to no atom."]}, "run_times": {"this_property": ["Our DFT code, r²SCAN single point with Bader charges (10 atoms, 252 k-points): 30 s on 4 vCPUs (AMD EPYC)."]}}